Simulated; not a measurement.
{"formula": "FeSi", "space_group": "P2_13", "property": "the band gap in LAK, TASK, mTASK or HLE17, semilocal stand-ins for a hybrid", "method": {"name": "a meta-GGA made for gaps, starting from the crystal as relaxed in r²SCAN", "program": "VASP 6.6.1", "settings": {"functional": "TASK"}, "run_in": "TASK", "in_general": "Each meta-GGA is self-consistent on the ground state's structure and magnetic order, without spin–orbit coupling. In our tests against measured gaps, mean errors for s–p semiconductors and wide-gap insulators were: TASK +0.1 and −0.5 eV, mTASK +0.4 and +0.5, LAK −0.2 and −2.4, HLE17 −0.3 and −1.7, and r²SCAN −0.6 and −2.5. All were low for oxides with empty d shells, and TASK averaged −0.7 in oxides and fluorides. VASP gives the levels, and our own scripts find the band edges. Any check in GPAW calls Libxc through a wrapper of our own for LAK and HLE17, and makes some of its PAW files afresh."}, "structure": {"cell": {"a": 4.445}, "sites": [["Fe", "4a", 0.1109, 0.1109, 0.1109], ["Si", "4a", 0.4052, 0.4052, 0.4052]], "relaxed_in": "r²SCAN", "starting_structure": "a calculated one from the Materials Project"}, "values": {"band_gap_in_TASK_in_eV": 0, "excess_of_the_least_direct_gap_over_the_band_gap_in_TASK_in_eV": null}, "notes_on_the_results": {"notes": ["Band gap in TASK, by VASP, on the structure and in the magnetic order that r²SCAN gave: none, as the valence and conduction bands overlap, by at least 0.54 eV. It keeps the ground state's symmetry and order of moments, so a gapped state with the orbitals or the charges ordered otherwise would be missed.", "Band gap in r²SCAN itself, by our DFT code in the ground state: none, as the valence and conduction bands overlap, by at least 0.46 eV.", "Moments within atomic spheres in TASK: Fe 1.39 to 1.78 μB (r²SCAN has 1.16 to 1.50)."]}, "run_times": {"this_calculation": ["VASP, TASK ground state and band-edge search, including its r²SCAN start (16 atoms, 147 k-points, spin-polarised): 76 min on 16 vCPUs (Intel Xeon)."]}}